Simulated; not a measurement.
{"formula": "Ba2AgPuS5", "space_group": "Cmc2_1", "property": "relaxed structure and formation energy", "method": {"name": "r²SCAN+rVV10", "program": "dft", "known_error": "On compounds of Pa to Cm in our tests, with or without rVV10, it missed over 50 measured formation enthalpies by 0.07 to 0.08 eV per atom and 147 volumes by 2.2% on average."}, "notes": ["A learned potential took the relaxation's first steps, and DFT finished it. No distortion of lower symmetry was looked for, except any that an order of spins or orbitals brings, so the crystal may be unstable against one.", "The values with spin–orbit coupling rest on a further run, with no atom moved and the spins started along c. All the others leave it out. With Pa to Cm we haven't tested the coupling's effect on the formation energy against measurement, and it can differ much between functionals and between programs.", "The hull is built from a list of measured and predicted phases of these elements, in the same method. Most of those were relaxed by a learned potential and then loosely by DFT, which in a few left the potential's cell as it was.", "In our tests the cohesive energies of 22 transition metals missed by 0.4 eV per atom on average, and a compound carries its elements' errors in proportion.", "In our tests the cohesive energies of Th to Cm missed by up to 1 eV per atom.", "The density takes Pu's mass number as 244.", "The states at the Fermi level are averaged over about 0.1 eV.", "A label such as Ba1 counts that element's sites, in the structure's order.", "Our list of phases has no other structure of this formula, so none was compared.", "A partly filled 5f shell has several states in r²SCAN, and a calculation can end in one that is up to 0.1 eV per atom above the lowest, with another gap and another ranking of the magnetic orders.", "The moments on plutonium are the spins alone, without the orbital moment, which opposes the spin and is usually as large or larger. The real moments on plutonium, and their order, may be quite different, or they may vanish.", "Plutonium has no stable isotope, so this crystal is radioactive.", "r²SCAN puts the filled 5f levels of plutonium too high and the empty ones too low, which can close a gap, and then makes its magnetic order unreliable.", "r²SCAN+rVV10 can give a metal moments that are too large, or that the real one lacks, and can choose the wrong order."], "caution": "Some of these results are doubtful; see the notes after them.", "structure": {"cell": {"a": 4.151, "b": 17.743, "c": 12.639}, "sites": [["Ag", "4a", 0, 0.049, 0], ["Ba", "4a", 0, 0.3753, 0.1219], ["Ba", "4a", 0, 0.3842, 0.754], ["Pu", "4a", 0, 0.3023, 0.4276], ["S", "4a", 0, 0.0027, 0.6775], ["S", "4a", 0, 0.1549, 0.4364], ["S", "4a", 0, 0.1936, 0.0691], ["S", "4a", 0, 0.2048, 0.7893], ["S", "4a", 0, 0.4534, 0.3962]], "relaxed_in": "r²SCAN+rVV10", "before_relaxation": {"source": "a calculated one from the Alexandria database", "space_group": "Cmc2_1", "cell": {"a": 4.166, "b": 18.119, "c": 12.833}, "sites": [["Ag", "4a", 0, 0.0597, 0], ["Ba", "4a", 0, 0.377, 0.1239], ["Ba", "4a", 0, 0.3879, 0.7494], ["Pu", "4a", 0, 0.2961, 0.4229], ["S", "4a", 0, 0.0021, 0.6712], ["S", "4a", 0, 0.1529, 0.4338], ["S", "4a", 0, 0.1991, 0.0607], ["S", "4a", 0, 0.2108, 0.7878], ["S", "4a", 0, 0.4362, 0.3902]]}}, "values": {"formation_energy_eV_per_atom": -1.699, "energy_above_hull_meV_per_atom": 62, "cohesive_energy_eV_per_atom": 4.67, "band_gap_eV": 0.0, "states_at_fermi_level_per_eV_per_atom": 0.52, "unenhanced_sommerfeld_coefficient_mJ_per_K2_per_mol_of_atoms": 1.24, "density_g_per_cm3": 5.61, "volume_Å3_per_atom": 25.86, "magnetic_order": "ferromagnetic", "kind_of_order_is_decided_in_this_method": false, "net_moment_μB_per_formula_unit": 3.61, "formation_energy_with_spin_orbit_eV_per_atom": -1.712, "band_gap_with_spin_orbit_eV": 0.0, "states_at_fermi_level_with_spin_orbit_per_eV_per_atom": 0.55, "dimensions_of_bonding": 3, "is_polar": true, "nearest_neighbours_Å": {"Ag–S": 2.42, "Pu–S": 2.62, "Ba–S": 3.08}, "neighbours": {"Ag": "4 S (1 at 2.42, 2 at 2.46 and 1 at 2.71 Å) [AgS₄, with angles of 93, 101, 115 and 119°]", "Ba1": "8 S (7 at 3.08 to 3.29 and 1 at 3.73 Å) [1 more S at 4.17 Å]", "Ba2": "8 S at 3.11 to 3.42 Å", "Pu": "6 S at 2.62 to 2.74 Å [PuS₆ octahedron, angles 81 to 100°]", "S1": "1 Ag at 2.42 Å and 4 Ba (2 at 3.08 and 2 at 3.11 Å)", "S2": "1 Pu at 2.62 Å and 4 Ba at 3.18 Å", "S3": "1 Ag at 2.71 Å, 2 Pu at 2.74 Å and 3 Ba (1 at 3.29 and 2 at 3.42 Å)", "S4": "2 Pu at 2.72 Å (100° apart) and 3 Ba (1 at 3.21 and 2 at 3.29 Å)", "S5": "2 Ag at 2.46 Å (115° apart), 1 Pu at 2.71 Å and 2 Ba at 3.40 and 3.73 Å"}, "shortest_distances_of_other_pairs_Å": {"Ag–Pu": 3.48}, "lowest_mixture_of_other_formulas": [{"formula": "Ba4PuS6", "space_group": "R-3c", "share_of_atoms": 0.349, "formation_energy_eV_per_atom": -2.31, "structure_is_by_analogy": true}, {"formula": "Ba2PuS6", "space_group": "P4_2/nmc", "share_of_atoms": 0.25, "formation_energy_eV_per_atom": -1.782, "structure_is_by_analogy": true}, {"formula": "BaPu2S5", "space_group": "P2_1/c", "share_of_atoms": 0.206, "formation_energy_eV_per_atom": -2.024, "structure_is_by_analogy": true}, {"formula": "BaAg8S5", "space_group": "P2_1/m", "share_of_atoms": 0.194, "formation_energy_eV_per_atom": -0.47, "structure_is_from": "the Materials Project"}], "energy_above_that_mixture_meV_per_atom": 62}, "notes_on_the_results": {"notes": ["Through its 4 S, Ag shares edges with 2 Ba and 2 Pu, and corners with 2 Ag (Ag–S–Ag 115°) and 7 Ba. Through its 8 S, Ba1 shares faces with 3 Ba and 1 Pu, edges with 3 Ba and 2 Pu, and corners with 5 Ag, 4 Ba and 2 Pu. Through its 8 S, Ba2 shares faces with 3 Ba, edges with 2 Ag, 3 Ba and 3 Pu, and corners with 2 Ag, 4 Ba and 3 Pu. Through its 6 S, Pu shares a face with 1 Ba, edges with 2 Ag, 5 Ba and 2 Pu, and corners with 5 Ba.", "The formation energy is relative to fcc Ag, bcc Ba, distorted δ-Pu (not its usual form, antiferromagnetic in r²SCAN+rVV10, unlike the real metal) and orthorhombic S₈.", "The magnetic order is undecided, since the states that were compared may fill their orbitals differently."]}, "run_times": {"relaxation_and_ground_state": ["The learned potential PET-OMat, first guess at the structure, which DFT may not use (18 atoms): 6 s on 4 vCPUs (Intel Xeon).", "r²SCAN+rVV10 single point (18 atoms, 20 k-points, spin-polarised): 3.3 min on 4 vCPUs (Intel Xeon).", "r²SCAN+rVV10 single point, 9 runs (spin-polarised): from 3.4 min (18 atoms, 80 k-points, light settings) to 22 min (36 atoms, 96 k-points) on 16 vCPUs (Intel Xeon), summing to 1.8 h.", "r²SCAN+rVV10 single point, 5 runs (36 atoms, spin-polarised): from 20 min (96 k-points) to 63 min (100 k-points) on 32 vCPUs (Intel Xeon), summing to 3.1 h.", "r²SCAN+rVV10 relaxation, 4 runs (spin-polarised): from 13 min (18 atoms, 120 k-points, 13 steps) to 28 min (36 atoms, 60 k-points, 5 steps) on 16 vCPUs (Intel Xeon), summing to 85 min.", "r²SCAN+rVV10 relaxation, 3 runs (36 atoms, spin-polarised): from 29 min (48 k-points, 6 steps) to 3.6 h (96 k-points, 9 steps) on 32 vCPUs (Intel Xeon), summing to 5.4 h.", "r²SCAN+rVV10 relaxation, with its SCF unconverged (36 atoms, 96 k-points, spin-polarised): 44 min on 16 vCPUs (Intel Xeon).", "r²SCAN+rVV10 single point with band energies, 2 runs (18 atoms, 180 k-points, spin-polarised): 12 min (bands at 23 k-points) and 12 min (bands at 118 k-points) on 16 vCPUs (Intel Xeon).", "r²SCAN+rVV10 single point with density of states (18 atoms, 81 k-points, 648-point k-mesh for the density of states, spin-polarised): 6.3 min on 16 vCPUs (Intel Xeon).", "r²SCAN+rVV10+SOC single point with density of states (18 atoms, 81 k-points, 648-point k-mesh for the density of states): 26 min on 16 vCPUs (Intel Xeon).", "Together these used 350 vCPU-hours."]}}